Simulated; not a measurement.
{"formula": "EuGa2As2O7", "space_group": "R32", "property": "band gap", "method": {"name": "HSE06, without phonons or spin–orbit coupling", "program": "our DFT code", "known_error": "In our tests on three rock-salt chalcogenides of divalent europium, HSE06's gap was 1 to 1.5 eV narrower than the measured one, and we have no test on its other compounds."}, "notes": ["With divalent europium this gap depends on the code: VASP's is usually about 0.3 eV narrower than our DFT code's.", "HSE06's band edges were sought on its k-mesh, at points where the ground state's bands lie at or near their edges, and where its own levels pointed to a narrower gap. So a place that symmetry doesn't fix is usually taken from those bands, and is only rough.", "HSE06 with spin–orbit coupling isn't set up here for magnets.", "Coordinates of k are in the reciprocal axes of the conventional cell.", "The remaining notes are on the crystal's structure and ground state.", "r²SCAN can make the volume of a compound of divalent Eu 5% too small.", "r²SCAN puts europium's filled 4f states too high, so the real gap may be much wider than r²SCAN's.", "r²SCAN can choose the wrong magnetic order, or give one to a crystal that really has none."], "caution": "The crystal's structure or ground state is in some doubt; see the notes after the results.", "values": {"band_gap_eV": 2.71, "gap_type": "direct", "valence_top_at": "near k = (0.33, 0.35, 0.12)", "conduction_bottom_at": "near k = (0.33, 0.35, 0.12)", "least_direct_gap_eV": 2.71, "band_gap_with_spin_orbit_eV": null}, "structure": {"cell": {"a": 5.255, "c": 24.206}, "sites": [["Eu", "3a", 0, 0, 0], ["Ga", "6c", 0, 0, 0.4271], ["As", "6c", 0, 0, 0.231], ["O", "3b", 0, 0, 0.5], ["O", "18f", 0.0212, 0.3989, 0.9356]], "relaxed_in": "r²SCAN", "starting_structure": "a calculated one from the Alexandria database"}, "ground_state": {"method": "r²SCAN", "program": "our DFT code", "energy_above_hull_meV_per_atom": 48, "band_gap_eV": 0.65, "magnetic_order": "ferromagnetic", "kind_of_order_is_decided_in_this_method": false}, "notes_on_the_results": {"notes": ["Both edges belong to the majority spin.", "The valence bands are as high at Γ, to within 0.01 eV.", "The remaining notes are on the crystal's structure and ground state.", "The magnetic order is undecided, since the lowest states are too close to rank with confidence."]}, "run_times": {"this_property": ["Our DFT code, HSE06 single point with band energies (12 atoms, 32 k-points, bands at 2 k-points, spin-polarised): 40 s on 16 vCPUs (AMD EPYC)."]}}